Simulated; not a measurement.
{"formula": "AlN", "crystal": "AlN", "space_group": "P6_3mc", "property": "how much a point defect lowers the lattice thermal conductivity", "of": {"defect": "Y on Al's site", "site": "2b (0.3333, 0.6667, 0.0017)", "charge": 0, "unpaired_electrons": 0, "guest's_distance_from_that_site_in_r²SCAN_Å": 0.06, "masses_amu": {"Y": 88.9, "Al": 27.0}, "1e20_per_cm3_as_percent_of_the_atoms": 0.1}, "series": ["Defects on Al's site in AlN, at a charge of 0, as scatterers of heat", "Y on Al's site in AlN, at each charge, as a scatterer of heat", "Y on Al's site in different crystals, at a charge of 0, as a scatterer of heat"], "method": {"programs": "VASP 6.6.1 for the forces, phono3py 4.13 for three-phonon scattering and the Boltzmann equation, FourPhonon 1.3 for four-phonon scattering, and our own scripts for the sum over the three lowest branches, isotope scattering (by Tamura's formula), relaxations, force constants and T-matrix", "steps": ["The defect's spin and starting structure were taken from a separate search of ours in VASP, among several structures. By that search's energies in r²SCAN, set against HSE06's band edges, this is its stable charge for Fermi levels from 0.48 to 5.6 eV above the valence-band top, in a gap of 5.6 eV.", "It was relaxed in r²SCAN in supercells of 72 and 192 sites, and from r²SCAN's structure in HSE06 and in PBEsol in 72, each at that method's own lattice constants. Since one k-point can distort a defect in the small supercell, r²SCAN relaxed it there with 3 symmetric ones, and the force that one alone then leaves was taken out of the other two methods' relaxations. Its distances and stretching constants are given for the large supercell in r²SCAN, and for the small one in the other two.", "In each of those, force constants were calculated for the guest and its first neighbours, and for any far-moved or spin-bearing atoms and their neighbours, by moves of ±0.02 Å, with symmetry used for equivalent atoms. In r²SCAN's small supercell that was done for the nearest 18 atoms, out to about the second neighbours, and every method takes the outer ones' part from there. HSE06 and PBEsol take the change from the small supercell to the large one from r²SCAN. Further out, to about 9 Å, the change in the force constants comes from the defect's strain and the pure crystal's third-order constants.", "Each phonon's rate of scattering is the T-matrix's, which holds to all orders for one defect in an endless crystal (after Mingo and others, 2010). It's averaged over the defect's orientations, multiplied by the concentration, and added to the phonon's other rates. A rate that is given for a frequency is a weighted mean over the phonons within about 12% of it, each scaled to it as the fourth power (or within about 20% and as the square, for the pure crystal's). So near a sharp resonance it can be far from the rate at that very frequency. Mass and bonds interfere, so their separate parts don't add up to the whole. A resonance here is a frequency at which one scattering channel's phase shift rises through an odd multiple of π/2, where that channel scatters as strongly as it can. It may be sharp or very broad, and is counted only if the shift goes on by at least 0.1π before it falls back. The shifts are found with the crystal's spectrum smoothed over about 0.2% of its highest frequency, so a resonance that needs a sharper feature of that spectrum, such as a flat band's edge, isn't counted. In 200 tests on coarser grids of frequencies and wavevectors, 96% gave the same result within 3%. In the others the lowest resonance moved by up to 60%, or was found on only one grid.", "The pure crystal was relaxed in each method, at 0 K and with no thermal expansion. HSE06's was relaxed in r²SCAN with the hybrid's change in the forces and stress added, as found in a supercell of 72 atoms.", "Its harmonic force constants come from moving each atom by ±0.02 Å, in r²SCAN in a supercell of 192 atoms. HSE06's and PBEsol's are those, plus the method's own difference from r²SCAN in 72 atoms. Each supercell has one k-point, away from Γ, and a cutoff of 420 eV. The dipoles' long-range part has VASP's Born charges in PBEsol, and the electronic permittivity in r²SCAN from our DFT code. It's multiplied by 1.01 in HSE06 and 0.92 in PBEsol, as fitted to their distant force constants.", "Its third- and fourth-order constants were fitted to the forces in small, randomly shaken supercells, in r²SCAN and in PBEsol. HSE06 has no fit of its own. It takes r²SCAN's, with the third order multiplied by 0.99, the ratio of the two methods' cubic forces in one shaken supercell.", "The conductivity is the lattice's alone, with three-phonon, four-phonon and natural isotope scattering, and is a mean over directions unless one is named. Relaxation times were summed over a mesh of 10,625 wavevectors, except in the three lowest branches, which our own script summed over 6,000 distinct ones that crowd towards Γ. There the three- and four-phonon rates are interpolated, with the three-phonon ones near Γ calculated on meshes two and four times as fine. For longer waves than were calculated, both are taken to fall as the square of the frequency. What the full solution of the Boltzmann equation adds to the relaxation times' result was taken from a mesh of 2,025 wavevectors, and the tunnelling between branches was added."], "known_error": "This method missed our pass mark against measurements at 300 K. For 11 impurities that give few free carriers, r²SCAN's added thermal resistivity is typically off by a factor of 1.6, either way, where the mark was 1.5. The worst three are off by 2.5 to 3, and the conductivity itself typically by 22%. Of 21 pairs of their samples that differ clearly, 15 are in the right order. A twelfth impurity gave no result. The change in the force constants is cut off beyond the nearest atoms, in every method alike. Against r²SCAN's own forces for a frozen sound wave, on ten dopants, that put the bonds' part of the scattering off by about 10% in the middle of the acoustic band, and by a typical factor of 1.5 (2.7 at worst) at the lowest frequencies tested, either way. Against published calculations of 12 defects, r²SCAN's added resistivity is within 40% for nine. For three shallow dopants it's about two to four times smaller than theirs, which we haven't explained."}, "results": {"r²SCAN": {"mean_conductivity_at_300_K_W_per_m_K": {"pure": 339, "1e17 per cm³": 337, "1e18 per cm³": 321, "1e19 per cm³": 255, "1e20 per cm³": 129, "1e21 per cm³": 39.6}, "defects_per_cm3_that_lower_it_by": {"a tenth": 2.3e+18, "half": 4.9e+19}, "with_1e20_defects_per_cm3": {"fall_at_300_K_percent": 62, "added_thermal_resistivity_at_300_K_m_K_per_kW": 4.8, "conductivity_at_300_K_with_part_of_the_scattering_W_per_m_K": {"the change of mass alone": 160, "the change of the bonds alone": 176}, "other_conductivities_W_per_m_K": {"across c, at 300 K": {"pure": 347, "with_defects": 129}, "along c, at 300 K": {"pure": 324, "with_defects": 129}, "at 200 K": {"pure": 724, "with_defects": 172}, "at 400 K": {"pure": 219, "with_defects": 104}, "at 600 K": {"pure": 129, "with_defects": 75.2}, "with boundaries that limit free paths to 20 nm, at 300 K": {"pure": 36.8, "with_defects": 29.0}, "with boundaries that limit free paths to 100 nm, at 300 K": {"pure": 103, "with_defects": 58.8}, "with boundaries that limit free paths to 1000 nm, at 300 K": {"pure": 227, "with_defects": 88.7}}, "below_which_half_of_the_heat_is_carried_by_relaxation_times_at_300_K": {"frequency_THz": {"pure": 5.4}, "free_path_nm": {"pure": 280}}, "mean_scattering_rates_of_phonons_at_300_K_per_ns": {"2 THz": {"by_the_defects": 2.4, "by_their_mass_alone": 0.75, "by_their_bonds_alone": 0.72, "in_the_pure_crystal": 3.2}, "3 THz": {"by_the_defects": 44, "by_their_mass_alone": 5.5, "by_their_bonds_alone": 4.7, "in_the_pure_crystal": 7.0}, "4 THz": {"by_the_defects": 490, "by_their_mass_alone": 33, "by_their_bonds_alone": 24, "in_the_pure_crystal": 13}, "6 THz": {"by_the_defects": 110, "by_their_mass_alone": 200, "by_their_bonds_alone": 200, "in_the_pure_crystal": 32}, "8 THz": {"by_the_defects": 93, "by_their_mass_alone": 60, "by_their_bonds_alone": 88, "in_the_pure_crystal": 63}, "12 THz": {"by_the_defects": 71, "by_their_mass_alone": 62, "by_their_bonds_alone": 28, "in_the_pure_crystal": 150}}}, "lowest_resonance": {"frequency_THz": 3.8}, "the_guest's_neighbours": [{"to": "3 N", "distance_Å": 2.15, "stretching_constant_eV_per_Å2": 11.6}, {"to": "1 N", "distance_Å": 2.2, "stretching_constant_eV_per_Å2": 9.1}], "Al's_neighbours_in_the_pure_crystal": [{"to": "3 N", "distance_Å": 1.89, "stretching_constant_eV_per_Å2": 9.0}, {"to": "1 N", "distance_Å": 1.9, "stretching_constant_eV_per_Å2": 8.2}], "principal_stiffnesses_against_moving_that_atom_alone_eV_per_Å2": {"Y": [20.1, 24.6, 24.6], "Al in the pure crystal": [20.8, 23.0, 23.0]}}, "HSE06": {"mean_conductivity_at_300_K_W_per_m_K": {"pure": 334, "1e17 per cm³": 332, "1e18 per cm³": 317, "1e19 per cm³": 252, "1e20 per cm³": 128, "1e21 per cm³": 39.3}, "defects_per_cm3_that_lower_it_by": {"a tenth": 2.3e+18, "half": 5e+19}, "with_1e20_defects_per_cm3": {"fall_at_300_K_percent": 62, "added_thermal_resistivity_at_300_K_m_K_per_kW": 4.8, "conductivity_at_300_K_with_part_of_the_scattering_W_per_m_K": {"the change of mass alone": 158, "the change of the bonds alone": 173}, "other_conductivities_W_per_m_K": {"across c, at 300 K": {"pure": 342, "with_defects": 128}, "along c, at 300 K": {"pure": 320, "with_defects": 128}, "at 200 K": {"pure": 712, "with_defects": 170}, "at 400 K": {"pure": 216, "with_defects": 103}, "at 600 K": {"pure": 127, "with_defects": 74.5}, "with boundaries that limit free paths to 20 nm, at 300 K": {"pure": 36.8, "with_defects": 29.0}, "with boundaries that limit free paths to 100 nm, at 300 K": {"pure": 102, "with_defects": 58.6}, "with boundaries that limit free paths to 1000 nm, at 300 K": {"pure": 224, "with_defects": 88.1}}, "below_which_half_of_the_heat_is_carried_by_relaxation_times_at_300_K": {"frequency_THz": {"pure": 5.3}, "free_path_nm": {"pure": 280}}, "mean_scattering_rates_of_phonons_at_300_K_per_ns": {"2 THz": {"by_the_defects": 2.6, "by_their_mass_alone": 0.77, "by_their_bonds_alone": 0.79, "in_the_pure_crystal": 3.3}, "3 THz": {"by_the_defects": 50, "by_their_mass_alone": 5.7, "by_their_bonds_alone": 5.2, "in_the_pure_crystal": 7.1}, "4 THz": {"by_the_defects": 480, "by_their_mass_alone": 35, "by_their_bonds_alone": 27, "in_the_pure_crystal": 14}, "6 THz": {"by_the_defects": 100, "by_their_mass_alone": 200, "by_their_bonds_alone": 200, "in_the_pure_crystal": 32}, "8 THz": {"by_the_defects": 93, "by_their_mass_alone": 60, "by_their_bonds_alone": 86, "in_the_pure_crystal": 65}, "12 THz": {"by_the_defects": 70, "by_their_mass_alone": 62, "by_their_bonds_alone": 27, "in_the_pure_crystal": 150}}}, "lowest_resonance": {"frequency_THz": 3.7}, "the_guest's_neighbours": [{"to": "3 N", "distance_Å": 2.13, "stretching_constant_eV_per_Å2": 12.5}, {"to": "1 N", "distance_Å": 2.19, "stretching_constant_eV_per_Å2": 9.3}], "Al's_neighbours_in_the_pure_crystal": [{"to": "3 N", "distance_Å": 1.89, "stretching_constant_eV_per_Å2": 8.8}, {"to": "1 N", "distance_Å": 1.9, "stretching_constant_eV_per_Å2": 7.9}], "principal_stiffnesses_against_moving_that_atom_alone_eV_per_Å2": {"Y": [20.0, 24.9, 24.9], "Al in the pure crystal": [20.6, 22.8, 22.8]}}, "PBEsol": {"mean_conductivity_at_300_K_W_per_m_K": {"pure": 308, "1e17 per cm³": 306, "1e18 per cm³": 293, "1e19 per cm³": 233, "1e20 per cm³": 119, "1e21 per cm³": 36.7}, "defects_per_cm3_that_lower_it_by": {"a tenth": 2.4e+18, "half": 5.1e+19}, "with_1e20_defects_per_cm3": {"fall_at_300_K_percent": 61, "added_thermal_resistivity_at_300_K_m_K_per_kW": 5.2, "conductivity_at_300_K_with_part_of_the_scattering_W_per_m_K": {"the change of mass alone": 146, "the change of the bonds alone": 163}, "other_conductivities_W_per_m_K": {"across c, at 300 K": {"pure": 314, "with_defects": 118}, "along c, at 300 K": {"pure": 297, "with_defects": 121}, "at 200 K": {"pure": 644, "with_defects": 157}, "at 400 K": {"pure": 201, "with_defects": 96.0}, "at 600 K": {"pure": 118, "with_defects": 69.5}, "with boundaries that limit free paths to 20 nm, at 300 K": {"pure": 35.5, "with_defects": 28.1}, "with boundaries that limit free paths to 100 nm, at 300 K": {"pure": 97.6, "with_defects": 56.4}, "with boundaries that limit free paths to 1000 nm, at 300 K": {"pure": 211, "with_defects": 84.4}}, "below_which_half_of_the_heat_is_carried_by_relaxation_times_at_300_K": {"frequency_THz": {"pure": 5.2}, "free_path_nm": {"pure": 260}}, "mean_scattering_rates_of_phonons_at_300_K_per_ns": {"2 THz": {"by_the_defects": 3.0, "by_their_mass_alone": 0.9, "by_their_bonds_alone": 0.87, "in_the_pure_crystal": 3.7}, "3 THz": {"by_the_defects": 70, "by_their_mass_alone": 6.9, "by_their_bonds_alone": 5.9, "in_the_pure_crystal": 7.8}, "4 THz": {"by_the_defects": 430, "by_their_mass_alone": 46, "by_their_bonds_alone": 33, "in_the_pure_crystal": 15}, "6 THz": {"by_the_defects": 94, "by_their_mass_alone": 150, "by_their_bonds_alone": 160, "in_the_pure_crystal": 36}, "8 THz": {"by_the_defects": 95, "by_their_mass_alone": 63, "by_their_bonds_alone": 76, "in_the_pure_crystal": 70}, "12 THz": {"by_the_defects": 61, "by_their_mass_alone": 57, "by_their_bonds_alone": 21, "in_the_pure_crystal": 180}}}, "lowest_resonance": {"frequency_THz": 3.6}, "the_guest's_neighbours": [{"to": "3 N", "distance_Å": 2.14, "stretching_constant_eV_per_Å2": 12.1}, {"to": "1 N", "distance_Å": 2.19, "stretching_constant_eV_per_Å2": 9.0}], "Al's_neighbours_in_the_pure_crystal": [{"to": "3 N", "distance_Å": 1.89, "stretching_constant_eV_per_Å2": 8.8}, {"to": "1 N", "distance_Å": 1.9, "stretching_constant_eV_per_Å2": 7.9}], "principal_stiffnesses_against_moving_that_atom_alone_eV_per_Å2": {"Y": [19.3, 23.8, 23.8], "Al in the pure crystal": [19.6, 21.8, 21.8]}}}, "agreement": "At 300 K, 1e20 of these defects per cm³ lower the mean conductivity by 62% in r²SCAN, 62% in HSE06 and 61% in PBEsol. So the methods agree closely on the added resistivity, whose largest value is 1.08 times the smallest. Beside that of the Al that it replaces, the guest's mean stiffness is 4% higher in r²SCAN, 5% higher in HSE06 and 6% higher in PBEsol. In every method the changes of mass and of the bonds scatter about equally. The lowest resonance is at 3.8 THz in r²SCAN, 3.7 THz in HSE06 and 3.6 THz in PBEsol.", "structure": {"host": {"cell_in_Å": {"r²SCAN": {"a": 3.105, "c": 4.976}, "HSE06": {"a": 3.104, "c": 4.975}, "PBEsol": {"a": 3.113, "c": 4.982}}, "sites_in_r²SCAN": [["Al", "2b", 0.3333, 0.6667, 0.0017], ["N", "2b", 0.3333, 0.6667, 0.3833]], "starting_structure": "a measured one from the Crystallography Open Database"}, "the_guest's_place_in_r²SCAN_as_fractions_of_the_cell": [0.333, 0.666, 0.989], "nearby_atoms_in_r²SCAN_in_Å_from_the_guest_with_x_along_a_and_y_in_the_plane_of_a_and_b": [["Y", 0.0, 0.0, 0.0], ["N", 1.79, -1.03, -0.62], ["N", 0.0, 2.06, -0.62], ["N", -1.78, -1.03, -0.62], ["N", 0.0, 0.0, 2.2], ["N", 0.0, 0.0, -2.94], ["Al", 1.62, -0.93, -2.48], ["Al", 0.0, 1.87, -2.48], ["Al", -1.61, -0.93, -2.48], ["Al", -1.57, 2.76, 0.06], ["Al", 1.6, -2.74, 0.06], ["Al", 3.17, -0.02, 0.06], ["Al", 1.57, 2.76, 0.06], ["Al", -3.17, -0.02, 0.06], ["Al", -1.6, -2.74, 0.06], ["Al", 1.58, -0.91, 2.62], ["Al", 0.0, 1.82, 2.62], ["Al", -1.57, -0.91, 2.62]]}, "notes": {"on all the methods": ["These values are for this defect alone, spread at random, with no clusters or precipitates. The higher concentrations may be far more than the crystal can dissolve.", "Spin–orbit coupling is left out.", "In r²SCAN, the added resistivity at 1e20 per cm³ changes by 1.9% without the finest mesh of wavevectors, by relaxation times, and by 1.4% if the second neighbours' own force constants come from the strain alone.", "The pure crystal's own force constants and scattering rates were calculated once beforehand, in 203 core-hours, which the runs below leave out."]}, "run_times": ["r²SCAN relaxation in VASP, 2 runs (72 to 192 atoms): 453 to 909 s each on 32 vCPUs (AMD EPYC).", "r²SCAN relaxation in VASP (72 atoms): 133 s on 16 vCPUs (Intel Xeon).", "r²SCAN force constants in VASP (72 atoms): 2,089 s on 16 vCPUs (AMD EPYC).", "the change in the force constants, and the supercell's stability, 4 runs: 1 to 2 s each on 4 vCPUs (AMD EPYC, Intel Xeon).", "r²SCAN force constants in VASP, 2 runs (192 atoms): 1,109 to 1,981 s each on 32 vCPUs (AMD EPYC).", "the T-matrix, and the Boltzmann equation in phono3py, 3 runs: 220 to 321 s each on 16 vCPUs (AMD EPYC, Intel Xeon).", "the scattering's phase shifts, for any resonances, 3 runs: 53 to 67 s each on 16 vCPUs (AMD EPYC, Intel Xeon).", "HSE06 relaxation in VASP (72 atoms): 302 s on 16 vCPUs (Intel Xeon).", "HSE06 force constants in VASP (72 atoms): 1,506 s on 16 vCPUs (Intel Xeon).", "PBEsol relaxation in VASP (72 atoms): 85 s on 16 vCPUs (AMD EPYC).", "PBEsol force constants in VASP (72 atoms): 465 s on 16 vCPUs (AMD EPYC)."]}